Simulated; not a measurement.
{"formula": "Rb2UPuSe4", "space_group": "P2/m", "property": "orbital make-up of the electronic states", "method": {"name": "r²SCAN+rVV10, with Löwdin's projections of the states", "program": "our DFT code", "known_error": "In our tests on 61 crystals, our DFT code and VASP agreed within 0.05 eV on a centre and 1 point on a share nine times in ten, but another choice of orbitals often changes a share by 10 to 60% of itself, and typically moves a centre by 0.1 eV, or by 0.3 for an early metal's d and 0.7 for a metal's p."}, "notes": ["Our DFT code projects the states on free atoms' orbitals, made orthogonal by Löwdin's method, and our own script averages over energy, so counts and shares are approximate.", "A shell's centre is the mean energy of the middle 80% of its filled states, over all its element's atoms, and its marks are the means around their 10% and 90% points. Its count includes its share of the bonds, so a formally empty shell has one too.", "Energies are from the Fermi level, and states are counted down to −12 eV, or −17 for Rb 4p, U 6d, Pu 6d and Se 4p. A shell may have gaps between its marks, so its centre is a mean and needn't be a level. Weight in a distant band can pull a mark far out, and the centre too.", "In reality the 5f states of U and Pu are much changed by spin–orbit coupling and by correlation, which are left out, so their figures are only a rough guide.", "Densities of states are of both spins, and are converged to about 5%, except beside narrow peaks and in dips. Those at the Fermi level are averaged over about 0.1 eV, so beside a steep edge they take in its tail.", "The empty d shell of Rb isn't projected on, though those of Ca, Sr and Ba are. So the other atoms' figures take in part of that weight, and can read up to about a fifth higher than they would beside one of those three.", "The rest of the states lies in shells that aren't named, such as most elements' outer s, or in no orbital, as between the atoms. Most metals' empty p shells aren't projected on, so their neighbours' counts and shares take in part of that weight.", "The d shells of U and Pu are wide enough to take in part of the neighbours' states, so their weight in the filled states and at the Fermi level can be too high.", "These states are calculated without spin–orbit coupling, which would split Rb 4p and Se 4p.", "The remaining notes are on the crystal's structure and ground state.", "A partly filled 5f shell has several states in r²SCAN, and a calculation can end in one that is up to 0.1 eV per atom above the lowest, with another gap and another ranking of the magnetic orders.", "The ground state's moments on uranium and plutonium are the spins alone, without the orbital moments that spin–orbit coupling brings. The real moments on uranium and plutonium, and their order, may be quite different, or they may vanish.", "r²SCAN puts the filled 5f levels of uranium and plutonium too high and the empty ones too low, which can close a gap, and then makes its magnetic order unreliable.", "r²SCAN+rVV10 can give a metal moments that are too large, or that the real one lacks, and can choose the wrong order."], "values": {"filled_shells": {"Rb 4p": {"electrons_per_atom": 6.0, "centre_eV": -12.35, "lower_mark_eV": -12.8, "upper_mark_eV": -12.2}, "U 6d": {"electrons_per_atom": 2.0, "centre_eV": null, "lower_mark_eV": null, "upper_mark_eV": -2.6}, "U 5f": {"electrons_per_atom": 3.1, "centre_eV": -0.72, "lower_mark_eV": -2.7, "upper_mark_eV": -0.4}, "Pu 6d": {"electrons_per_atom": 1.9, "centre_eV": null, "lower_mark_eV": null, "upper_mark_eV": -2.8}, "Pu 5f": {"electrons_per_atom": 5.4, "centre_eV": -1.18, "lower_mark_eV": -2.4, "upper_mark_eV": -0.7}, "Se 4p": {"electrons_per_atom": 4.7, "centre_eV": -3.38, "lower_mark_eV": -4.4, "upper_mark_eV": -2.6}}, "states_at_the_fermi_level_per_eV_per_atom": 0.3, "mean_states_per_eV_per_atom_in_ranges_from_the_fermi_level": {"−1.5 to 0 eV": 0.61, "−0.3 to 0 eV": 0.13, "0 to 0.3 eV": 0.59, "0 to 1.5 eV": 0.65}, "shares_at_the_fermi_level_percent": {"Pu 5f": 67, "U 5f": 19, "U 6d": 5, "Se 4p": 4, "Pu 6d": 2, "the rest": 2}, "states_at_the_fermi_level_per_eV_per_atom_of_its_element": {"U 6d": 0.12, "U 5f": 0.45, "Pu 6d": 0.058, "Pu 5f": 1.6, "Se 4p": 0.027}}, "structure": {"cell": {"a": 7.507, "b": 4.312, "c": 8.263, "beta": 107.63}, "sites": [["Rb", "1a", 0, 0, 0], ["Rb", "1e", 0.5, 0.5, 0], ["U", "1f", 0, 0.5, 0.5], ["Pu", "1g", 0.5, 0, 0.5], ["Se", "2m", 0.2312, 0, 0.7006], ["Se", "2n", 0.2652, 0.5, 0.2993]], "relaxed_in": "r²SCAN+rVV10", "starting_structure": "a calculated one from the Alexandria database"}, "ground_state": {"method": "r²SCAN+rVV10", "program": "our DFT code", "energy_above_hull_meV_per_atom": 0, "magnetic_order": "ferromagnetic"}, "notes_on_the_results": {"notes": ["Part of U 6d lies far down, among the s bands, which pull its lower mark down to −13.4 eV, and can pull its centre too, which comes out at −4.76 eV, so neither is given as a value.", "Part of Pu 6d lies far down, among the s bands, which pull its lower mark down to −13.5 eV, and can pull its centre too, which comes out at −5.17 eV, so neither is given as a value.", "Within 1.5 eV of the Fermi level the density of states, per eV and atom and averaged over about 0.1 eV, is highest (1.28) at −0.50 eV. It stays above half of that from −0.97 to −0.38 eV. Within 1.5 eV of the Fermi level it is lowest (0.10) at −0.20 eV.", "The remaining notes are on the crystal's structure and ground state.", "Spin–orbit coupling takes the ground state's density of states at the Fermi level from 0.30 to 0.22 per eV per atom."]}, "run_times": {"this_property": ["Our DFT code, r²SCAN+rVV10 single point with density of states (8 atoms, 200 k-points, 1,215-point k-mesh for the density of states, spin-polarised): 9.4 min on 16 vCPUs (Intel Xeon)."]}}